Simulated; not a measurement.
{"formula": "Bi2MnTe4", "space_group": "R-3m", "property": "a calculation that gave no result", "of": "relaxed structure and ground state", "method": {"name": "OFR2", "program": "VASP 6.6.1", "in_general": "The crystal is relaxed with density functional theory in VASP, a plane-wave PAW code, using OFR2, a meta-GGA functional that takes the density's Laplacian in place of the orbitals' kinetic energy, with spin. DFT starts from a learned potential's guess (PET-MAD or PET-OMat) where that lies near the starting structure, and from the starting structure too where the guess goes far. A few collinear magnetic orders are tried wherever a moment survives, and the relaxation keeps the starting symmetry unless such an order lowers it. All this is at 0 K, for perfectly ordered crystals, without zero-point energy, spin–orbit coupling, a Hubbard U or long-range dispersion forces. VASP gives the energies, forces and stresses, and our own optimiser moves the atoms and the cell, with the stress corrected for the finite cutoff. In our tests 14 of 17 magnets with up to four atoms gave a result, for 4 to 38 core-hours each, and most larger ones hadn't after three hours on 16 CPUs. Its stress missed its energy's slope by enough to move the volumes of elemental H, Mn and Fe by 4 to 5%, and its forces on Zr were noisy by up to 0.08 eV/Å. Two elements that it doesn't take here converged in it to energies that seem too low by over 0.1 eV per atom, and a compound could do the same."}, "notes": ["Its times may leave out other runs that it had begun."], "structure": {"relaxed_in": null, "starting_structure": "a measured one from the Crystallography Open Database", "before_relaxation": {"space_group": "R-3m", "cell": {"a": 4.334, "c": 40.91}, "sites": [["Bi", "6c", 0, 0, 0.4249], ["Mn", "3a", 0, 0, 0], ["Te", "6c", 0, 0, 0.1333], ["Te", "6c", 0, 0, 0.2944]]}}, "notes_on_the_results": {"notes": ["The electrons did not reach self-consistency."]}, "run_times": {"this_calculation": ["VASP, OFR2 single point, 2 runs (7 atoms, 25 k-points, spin-polarised, light settings): 6.2 min each on 4 vCPUs (AMD EPYC).", "The learned potential PET-OMat, finite-difference Hessian to precondition DFT's relaxation, 2 runs (7 atoms): 7 s each on 4 vCPUs (AMD EPYC).", "VASP, OFR2 relaxation, with its SCF unconverged, 4 runs (7 atoms, spin-polarised): from 23 min (25 k-points) to 38 min (49 k-points) on 16 vCPUs, summing to 2.0 h.", "VASP, check of an input that wasn't run, unfinished, 2 runs: 2 s each on 16 vCPUs (AMD EPYC).", "Together these used 32 vCPU-hours."]}}